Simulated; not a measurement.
{"formula": "SrBiCuSe3", "space_group": "P2_1/m", "property": "lattice thermal conductivity", "of": {"temperature_K": 300}, "method": {"name": "the phonons' Boltzmann equation with three-phonon, four-phonon and isotope scattering, and wave-like tunnelling between branches, on forces from r²SCAN+rVV10", "program": "The DFT code, phono3py 4.13 and FourPhonon 1.3, with our own scripts for the force constants", "known_error": "In our test of r²SCAN near 300 K on 7 crystals with such strongly damped phonons, it was typically a factor of 1.4 from the measured value, and mostly too low."}, "notes": ["The crystal is taken as perfectly ordered, and any mixing of its elements on one kind of site, as in a solid solution, would usually lower the conductivity, and greatly if their masses differ widely.", "The conductivity is a mean over directions, for the perfect lattice as it is at 0 K, whether or not that survives to this temperature.", "The force constants were fitted to the forces in 118 randomly displaced supercells, with Born charges found by perturbation theory with r²SCAN.", "The strongest bonds set the cubic forces' share, which says little of a loosely held atom.", "The carriers' medians are weighted by the heat that each mode carries, and that of the free path needn't be the product of the other two. These medians follow whichever modes still carry the heat, so more scattering can raise them.", "Branches are counted from the lowest at each wavevector.", "The phonons' mesh has 735 wavevectors, and a listed mode's share of the heat is that of all its equivalent wavevectors together. The modes nearest Γ also stand for the longer waves that the mesh misses, so their shares, and those of the lowest frequencies, depend on the mesh.", "Tunnelling between branches is in the conductivity, and is left out of the shares of the heat and of the medians.", "An element's sites are numbered in the order in which the structure lists them.", "Wavevectors q are in the reciprocal axes of the conventional cell.", "The vibrations are calculated without spin–orbit coupling, which can shift them with such heavy atoms.", "The remaining notes are on the crystal's structure and ground state.", "The ground state's two gaps alone don't show whether spin–orbit coupling has inverted the bands.", "r²SCAN+rVV10 puts Cu's and Ag's filled d levels too high, so such a compound's gap is typically 0.6 to 1.1 eV too narrow, and can close.", "With spin–orbit coupling a gap in r²SCAN+rVV10 is usually too narrow, unless the bands are inverted, so it needn't be nearer the real one than the gap without."], "caution": "Some of these results are doubtful; see the notes after them.", "values": {"conductivity_W_per_m_K": 1.1, "conductivity_by_axis_W_per_m_K": {"a": 0.91, "b": 1.5, "c": 0.74}, "principal_conductivities_W_per_m_K": [0.74, 0.94, 1.5], "isotopically_pure_conductivity_W_per_m_K": 1.1, "conductivity_in_100_nm_grains_W_per_m_K": 0.85, "conductivity_by_axis_within_one_100_nm_grain_W_per_m_K": {"a": 0.71, "b": 1.2, "c": 0.58}, "frequency_below_which_heat_is_carried_in_100_nm_grains_cm-1": {"50%": 34, "90%": 107}, "percent_of_heat_by_the_lowest_three_branches_in_100_nm_grains": 66, "lattice_thermal_diffusivity_mm2_per_s": 0.68, "isochoric_heat_capacity_MJ_per_m3_K": 1.55, "heat_carriers": {"median_free_path_nm": 19, "median_speed_km_per_s": 1.7, "median_lifetime_ps": 10.0, "percent_of_heat_capacity_that_carries_half_the_heat": 0.66}, "frequency_below_which_heat_is_carried_cm-1": {"50%": 28, "90%": 87}, "percent_of_heat_by_frequency_cm-1": {"0 to 20": 29, "20 to 40": 40, "40 to 60": 16, "60 to 80": 4, "80 to 100": 2, "100 to 120": 4, "over 120": 5}, "percent_of_heat_by_branch": {"1": 30, "2": 23, "3": 21, "4": 4, "5": 3, "6": 3, "7 to 36": 16}, "modes_that_carry_the_most_heat": [{"branch": 1, "at": "q = (1/7, 0, 0)", "equivalent_wavevectors": 2, "frequency_cm-1": 10, "speed_km_per_s": 1.8, "lifetime_ps": 130, "percent_of_heat": 3.2}, {"branch": 3, "at": "q = (0, 1/15, 0)", "equivalent_wavevectors": 2, "frequency_cm-1": 22, "speed_km_per_s": 3.9, "lifetime_ps": 25, "percent_of_heat": 3.1}, {"branch": 3, "at": "q = (0, 1/15, 1/7)", "equivalent_wavevectors": 4, "frequency_cm-1": 27, "speed_km_per_s": 3.4, "lifetime_ps": 17, "percent_of_heat": 2.6}, {"branch": 3, "at": "q = (1/7, 0, 0)", "equivalent_wavevectors": 2, "frequency_cm-1": 17, "speed_km_per_s": 3.0, "lifetime_ps": 36, "percent_of_heat": 2.6}, {"branch": 1, "at": "q = (0, 0, 1/7)", "equivalent_wavevectors": 2, "frequency_cm-1": 9, "speed_km_per_s": 1.7, "lifetime_ps": 110, "percent_of_heat": 2.5}, {"branch": 1, "at": "q = (0, 1/15, 0)", "equivalent_wavevectors": 2, "frequency_cm-1": 9, "speed_km_per_s": 1.7, "lifetime_ps": 100, "percent_of_heat": 2.5}, {"branch": 2, "at": "q = (1/7, 1/15, 0)", "equivalent_wavevectors": 4, "frequency_cm-1": 15, "speed_km_per_s": 1.8, "lifetime_ps": 50, "percent_of_heat": 2.3}, {"branch": 3, "at": "q = (1/7, 0, −1/7)", "equivalent_wavevectors": 2, "frequency_cm-1": 23, "speed_km_per_s": 3.2, "lifetime_ps": 24, "percent_of_heat": 1.9}], "heat_capacity_weighted_anharmonic_linewidth_percent_of_frequency": 7.7, "cubic_forces_at_classical_thermal_displacements_percent_of_harmonic": 24, "four_phonon_percent_of_heat_carrying_phonons_scattering": 9, "tunnelling_percent_of_conductivity": 22}, "structure": {"cell": {"a": 8.704, "b": 4.108, "c": 8.971, "beta": 102.7}, "sites": [["Sr", "2e", 0.1774, 0.25, 0.2408], ["Bi", "2e", 0.6671, 0.25, 0.1624], ["Cu", "2e", 0.0724, 0.25, 0.5751], ["Se", "2e", 0.1025, 0.25, 0.8668], ["Se", "2e", 0.5707, 0.25, 0.8261], ["Se", "2e", 0.7842, 0.25, 0.4894]], "relaxed_in": "r²SCAN+rVV10", "starting_structure": "a calculated one from the Alexandria database"}, "ground_state": {"method": "r²SCAN+rVV10", "program": "dft", "energy_above_hull_meV_per_atom": 25, "magnetic_order": "none"}, "notes_on_the_results": {"notes": ["The direction of the lowest principal value lies 8° from c.", "The conductivity would be 8% higher without four-phonon scattering, and unchanged in the relaxation-time approximation.", "Our own correction for the longest sound waves, which phono3py's mesh samples poorly, gives 11% of the conductivity.", "The grains' walls are taken to scatter every phonon. The conductivity in grains includes 0.23 W/(m K) of tunnelling, which was calculated again with the walls' scattering added to the modes' widths. The values by axis within one grain include tunnelling.", "Tunnelling isn't calculated again for the mean values without four-phonon scattering and with one isotope of each element, but is held at 0.23 W/(m K).", "By the fitted force constants, the lowest optical mode at Γ is 39 cm⁻¹, with 57% of its kinetic energy on Bi, 23% on Se (10% on Se1) and 19% on Sr; and the lowest mode of the waves that double the cell, at q = (1/2, 0, 1/2), is 21 cm⁻¹, with 43% of its kinetic energy on Se (29% on Se3 and 12% on Se2), 30% on Bi and 25% on Cu. Under 40 cm⁻¹ the fit can be off by tens of cm⁻¹, and can hide a weak instability. A mode can be low because its atoms are heavy, so these shares needn't show which atom is held most loosely.", "At 300 K its phonons are strongly damped. Heat then also shifts their frequencies, which is left out, and can change the value by a third or more.", "A separate calculation of its harmonic spectrum, by frozen waves, found no imaginary mode at its own wavevectors."]}, "run_times": {"this_property": ["Drawing of randomly displaced supercells: 1 s on 4 vCPUs (AMD EPYC).", "r²SCAN+rVV10 single point, 122 runs: from 9 s (48 atoms, 4 k-points) to 55 s (60 atoms, 18 k-points) on 16 vCPUs, summing to 44 min.", "r²SCAN DFPT permittivity and Born charges with their ground state (12 atoms, 72 k-points, 275-point k-mesh for the density and further k-points of its own for the field's response): 2.3 min on 16 vCPUs (AMD EPYC).", "phono3py and FourPhonon, phonon Boltzmann transport with three-phonon scattering and randomly sampled four-phonon processes, after a fit of force constants to given forces (12 atoms, 735 three-phonon q-points): 4.9 min on 16 vCPUs (Intel Xeon).", "Together these used 14 vCPU-hours."]}}